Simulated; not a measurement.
{"material": "amorphous SiO₂/largely crystalline HfO₂ with an oxide layer of 75% Yb and 25% Sr", "family": "dipole layers between amorphous silica and largely crystalline hafnia", "design": {"dopant": "Yb", "codopant": "Sr", "share": 25}, "added_cations_1e14_per_cm2": {"Sr": 1.81, "Yb": 5.44}, "method": "Learned potentials made this structure. NEP89 quenched the two films, and PET-MAD relaxed them, and then, with every mass set to 25 u, melted the middle of the stack at 5000 K, held it at 3200 K for 4.5 ps, cooled it to 1400 K in 9 ps and then to 100 K, and relaxed it. r²SCAN in VASP at 420 eV (PAW, Γ point, dipole correction) then relaxed it for up to 12 steps, towards 0.12 eV/Å. Atoms tagged 0 stayed where the potentials put them, and those tagged 2 moved as one body. A threshold shift is the vacuum step of a blank, which is the same stack with a layer of HfO₂, less this stack's. The learned potential is poor for open 4f shells, so it melted Lu in place of Yb, and only the DFT relaxation tells the two apart. There Yb is trivalent, with its 4f electrons held in the core, so their levels are left out of the gap. Our DFT code has no PAW file of Eu, Gd or Yb with 4f in the core, so VASP calculated these cells. The undoped ones are our DFT code's.", "check_against_measurements": "This method missed its check: for six elements, differences between mean shifts were 0.32 V off, where 0.25 was allowed and predicting no change gives 0.44. That supports a large change's direction, and not its size. The other quantities are unchecked. Measured with Sr alone, in other stacks: the most negative of five caps of unknown dose (Kirsch et al., Applied Physics Letters, 2008), whose shifts were 0.25 to 0.6 V in size (Sivasubramani et al., VLSI Symposium 2007). No measured shift was compared for Yb.", "limits": "There is no silicon channel, gate metal or fixed charge, and the layer was put at the interface by hand. The potentials have no explicit long-range electrostatics. PET-MAD's energies favour large dipoles more than r²SCAN's do, so it probably exaggerates differences between layers. The slab's free faces can set its gap. The melt's height is fixed by an assumed volume for each oxide, which the added thickness mostly repeats.", "note": "This is one small glass. Its step scatters from glass to glass by 0.6 to 1.2 V, depending on the layer, so only the mean of many is a prediction. A state's shares are of its weight inside VASP's PAW spheres, and another division would give other shares.", "zero_of_the_shifts": "The blank only adds HfO₂ to HfO₂, which should shift nothing, yet its vacuum step lies 0.26 ± 0.05 V from that of the stack with no layer, for an unknown cause. So the zero of these shifts is unsure by about that much, and those from the blank were mostly more negative than the measured ones.", "threshold_shift_of_all_cells_V": {"mean": -0.468, "standard_error": 0.078, "cells": 127, "mean_from_the_stack_with_no_layer": -0.205}, "r2SCAN": {"vacuum_step_hafnia_less_silica_eV": -2.198, "slab_gap_eV": 3.045, "highest_filled_state_shares": {"O": 0.94, "Si": 0.0, "Hf": 0.0, "Yb": 0.04, "Sr": 0.01}, "lowest_empty_state_shares": {"O": 0.15, "Si": 0.0, "Hf": 0.85, "Yb": 0.0, "Sr": 0.0}, "threshold_shift_V": 0.496, "largest_force_left_eV_per_angstrom": 0.214, "dopants": {"Sr": {"effective_coordination_number": 5.12, "oxygen_bond_angstrom": 2.563, "share_of_its_oxygens_on_Si": 0.75, "share_of_its_oxygens_on_Hf": 0.42}, "Yb": {"effective_coordination_number": 5.46, "oxygen_bond_angstrom": 2.228, "share_of_its_oxygens_on_Si": 0.63, "share_of_its_oxygens_on_Hf": 0.52}}, "Si_O_Si_bridges": 38, "oxygens_on_one_Si": 20, "O_O_bonds": 0}, "structure_from_the_learned_potentials": {"cell_angstrom": [10.5, 10.5, 29.0], "elements": "O O O O O Si Si Si Si O Si Si O O O O O O O O Si Si O O Si Si O O O O Si O O Si Si O O Si O O Si Si Si Si O Si O O O O O O Si Si O O O Si O O O O O Si O O O O O Si O O Hf O Hf Hf Hf Hf O O O O O O O O O O O Hf O O O O O O O O O O O O O O Hf Hf Hf O O O O O Hf Hf Hf O O O O O Hf Hf Hf Hf Hf Hf O Hf O Hf Hf O O O O O Hf Hf O O Hf O O O O Yb O Yb Sr O O Sr O O Yb Yb O O O Yb O Yb O", "tags": "0110100111100100111001010110001111000011111110111000011100000000001110012211112111212112212221211212122112122121212112121221222211221111212221121111111111111111111", "positions_angstrom": [[1.5, 6.109, 8.556], [10.203, 1.101, 14.175], [2.215, 1.88, 14.828], [9.453, 1.032, 5.229], [5.728, 7.459, 11.634], [4.208, 8.184, 6.234], [9.647, 2.476, 6.024], [7.018, 8.212, 12.246], [9.515, 9.192, 10.599], [4.115, 9.911, 10.906], [7.882, 4.96, 9.37], [3.072, 6.487, 8.422], [7.533, 4.379, 7.925], [9.919, 5.573, 12.336], [8.498, 3.562, 5.61], [2.8, 2.696, 7.548], [3.878, 2.656, 11.729], [7.87, 3.91, 10.575], [9.089, 9.157, 14.707], [9.347, 2.106, 7.587], [7.524, 4.675, 6.339], [0.802, 4.785, 12.671], [7.769, 8.031, 7.667], [1.552, 1.49, 12.27], [6.704, 9.218, 7.697], [10.488, 6.71, 8.863], [6.714, 6.086, 9.686], [3.265, 4.152, 5.464], [8.193, 6.123, 5.954], [9.105, 8.671, 5.427], [2.39, 2.526, 11.239], [0.367, 3.458, 13.651], [9.335, 0.08, 9.712], [5.518, 10.1, 14.31], [9.963, 10.041, 5.74], [0.976, 9.902, 5.221], [5.645, 8.907, 6.512], [2.952, 1.328, 8.412], [6.226, 1.01, 10.663], [2.193, 1.767, 9.81], [5.38, 6.169, 10.666], [10.351, 10.106, 14.918], [1.049, 1.942, 13.735], [6.543, 5.018, 16.271], [9.397, 5.616, 9.332], [2.338, 2.895, 5.991], [10.394, 9.144, 11.981], [3.928, 6.462, 9.902], [6.63, 5.132, 17.925], [3.351, 7.867, 7.587], [0.69, 3.065, 5.859], [9.98, 10.101, 7.362], [4.397, 5.188, 6.102], [5.21, 10.484, 9.924], [5.942, 9.235, 9.122], [5.604, 4.911, 11.698], [5.934, 4.643, 5.899], [2.359, 10.478, 5.836], [3.961, 5.355, 7.67], [3.424, 9.337, 5.414], [2.252, 0.192, 7.468], [2.692, 1.472, 5.241], [4.458, 0.77, 8.676], [8.807, 7.499, 6.56], [10.143, 7.243, 7.424], [4.354, 6.725, 5.487], [10.372, 8.01, 9.819], [8.019, 8.721, 11.077], [5.65, 1.232, 14.062], [9.003, 0.622, 8.144], [7.481, 0.161, 7.714], [1.141, 9.275, 14.359], [3.866, 5.045, 23.35], [5.016, 3.294, 23.775], [7.694, 4.996, 19.67], [5.979, 1.847, 16.024], [0.228, 3.109, 18.288], [2.854, 8.518, 19.621], [10.266, 3.304, 23.779], [1.52, 10.255, 20.128], [4.052, 10.442, 19.531], [1.779, 1.544, 18.066], [2.574, 3.302, 23.726], [7.745, 3.276, 13.326], [5.337, 5.046, 21.961], [0.042, 3.344, 16.32], [9.553, 8.969, 18.805], [5.336, 8.547, 21.959], [10.263, 10.303, 23.774], [8.973, 3.163, 14.977], [7.821, 10.301, 23.725], [7.863, 8.551, 21.767], [5.338, 1.549, 21.956], [0.377, 10.489, 16.397], [2.572, 10.299, 23.722], [6.544, 6.782, 20.05], [3.697, 5.497, 17.685], [2.616, 1.554, 21.767], [9.539, 7.148, 16.594], [2.614, 8.553, 21.762], [9.725, 1.339, 18.817], [5.014, 10.298, 23.772], [5.011, 6.796, 23.774], [3.949, 6.766, 19.87], [0.089, 7.01, 18.25], [1.202, 10.304, 22.249], [2.968, 1.7, 19.706], [7.865, 5.05, 21.77], [10.262, 6.8, 23.775], [3.956, 9.692, 14.315], [7.82, 6.804, 23.725], [7.917, 7.186, 13.215], [6.455, 3.298, 22.249], [5.501, 10.098, 18.111], [1.205, 3.304, 22.251], [6.834, 10.149, 19.956], [1.082, 5.116, 18.119], [7.866, 1.553, 21.768], [6.004, 6.538, 16.011], [7.824, 3.301, 23.726], [2.719, 5.083, 19.513], [3.864, 8.547, 23.348], [9.115, 8.551, 23.353], [7.898, 8.355, 19.684], [6.451, 6.798, 22.25], [9.118, 5.05, 23.354], [2.57, 6.803, 23.718], [3.87, 1.547, 23.35], [1.424, 6.902, 20.068], [0.438, 10.354, 18.416], [6.453, 10.299, 22.249], [0.086, 8.553, 21.963], [1.368, 3.285, 20.078], [6.655, 3.371, 20.209], [6.824, 8.372, 17.944], [8.977, 3.714, 18.958], [9.118, 1.553, 23.354], [5.162, 6.725, 18.217], [0.088, 1.556, 21.963], [2.615, 5.048, 21.765], [1.2, 6.802, 22.246], [6.48, 1.365, 17.953], [3.857, 3.393, 19.487], [0.086, 5.052, 21.961], [4.33, 0.788, 16.803], [7.661, 8.021, 15.902], [6.24, 9.844, 15.798], [7.768, 5.062, 12.334], [2.463, 9.408, 12.221], [1.509, 5.864, 13.654], [5.535, 3.798, 15.881], [2.309, 4.506, 15.818], [6.456, 9.338, 13.245], [9.068, 6.568, 19.498], [2.657, 0.034, 15.798], [10.168, 7.586, 13.447], [4.196, 8.472, 17.927], [1.589, 3.99, 11.474], [7.946, 1.86, 15.878], [5.927, 2.511, 11.99], [1.543, 8.547, 18.031], [7.785, 1.719, 19.549], [7.992, 4.815, 15.585]]}, "structure_after_r2SCAN": {"cell_angstrom": [10.5, 10.5, 29.0], "elements": "O O O O O Si Si Si Si O Si Si O O O O O O O O Si Si O O Si Si O O O O Si O O Si Si O O Si O O Si Si Si Si O Si O O O O O O Si Si O O O Si O O O O O Si O O O O O Si O O Hf O Hf Hf Hf Hf O O O O O O O O O O O Hf O O O O O O O O O O O O O O Hf Hf Hf O O O O O Hf Hf Hf O O O O O Hf Hf Hf Hf Hf Hf O Hf O Hf Hf O O O O O Hf Hf O O Hf O O O O Yb O Yb Sr O O Sr O O Yb Yb O O O Yb O Yb O", "tags": "0110100111100100111001010110001111000011111110111000011100000000001110012211112111212112212221211212122112122121212112121221222211221111212221121111111111111111111", "positions_angstrom": [[1.5, 6.109, 8.556], [9.972, 1.383, 13.884], [1.989, 2.025, 14.702], [9.453, 1.032, 5.229], [5.723, 7.467, 11.619], [4.208, 8.184, 6.234], [9.647, 2.476, 6.024], [6.94, 8.327, 12.205], [9.467, 9.21, 10.595], [4.196, 9.923, 10.974], [7.867, 4.992, 9.357], [3.072, 6.487, 8.422], [7.533, 4.379, 7.925], [9.768, 5.768, 12.258], [8.498, 3.562, 5.61], [2.8, 2.696, 7.548], [3.821, 2.803, 11.533], [7.765, 3.968, 10.579], [8.811, 9.529, 14.446], [9.347, 2.106, 7.587], [7.524, 4.675, 6.339], [0.679, 4.997, 12.506], [7.769, 8.031, 7.667], [1.446, 1.71, 12.14], [6.704, 9.218, 7.697], [10.484, 6.721, 8.867], [6.704, 6.137, 9.665], [3.265, 4.152, 5.464], [8.193, 6.123, 5.954], [9.105, 8.671, 5.427], [2.313, 2.704, 11.108], [0.246, 3.692, 13.483], [9.329, 0.1, 9.706], [5.249, 10.334, 14.067], [9.963, 10.041, 5.74], [0.976, 9.902, 5.221], [5.645, 8.907, 6.512], [2.952, 1.328, 8.412], [6.263, 1.032, 10.581], [2.133, 1.778, 9.766], [5.342, 6.23, 10.609], [10.093, 10.418, 14.661], [0.88, 2.176, 13.57], [6.263, 5.308, 15.896], [9.384, 5.625, 9.328], [2.338, 2.895, 5.991], [10.284, 9.185, 11.995], [3.902, 6.516, 9.88], [6.308, 5.456, 17.552], [3.351, 7.867, 7.587], [0.69, 3.065, 5.859], [9.98, 10.101, 7.362], [4.397, 5.188, 6.102], [5.229, 10.486, 9.914], [5.925, 9.217, 9.113], [5.506, 4.969, 11.622], [5.934, 4.643, 5.899], [2.359, 10.478, 5.836], [3.961, 5.355, 7.67], [3.424, 9.337, 5.414], [2.252, 0.192, 7.468], [2.692, 1.472, 5.241], [4.458, 0.77, 8.676], [8.807, 7.499, 6.56], [10.143, 7.243, 7.424], [4.354, 6.725, 5.487], [10.328, 8.023, 9.821], [7.939, 8.79, 11.037], [5.45, 1.43, 13.75], [9.003, 0.622, 8.144], [7.481, 0.161, 7.714], [0.926, 9.529, 14.283], [3.568, 5.383, 22.938], [4.718, 3.632, 23.362], [7.392, 5.321, 19.258], [5.711, 2.132, 15.688], [-0.059, 3.431, 17.993], [2.569, 8.871, 19.221], [9.968, 3.642, 23.366], [1.232, 10.562, 19.76], [3.762, 10.755, 19.17], [1.475, 1.854, 17.752], [2.276, 3.64, 23.313], [7.588, 3.412, 13.151], [5.038, 5.383, 21.548], [-0.184, 3.612, 16.055], [9.28, 9.242, 18.372], [5.037, 8.885, 21.546], [9.964, 10.641, 23.361], [8.769, 3.351, 14.766], [7.522, 10.639, 23.312], [7.564, 8.889, 21.354], [5.039, 1.886, 21.543], [0.021, 10.886, 16.137], [2.273, 10.637, 23.309], [6.266, 7.108, 19.672], [3.413, 5.846, 17.322], [2.317, 1.892, 21.354], [9.554, 7.446, 15.941], [2.315, 8.89, 21.349], [9.451, 1.673, 18.576], [4.715, 10.636, 23.359], [4.712, 7.134, 23.361], [3.657, 7.127, 19.471], [-0.154, 7.35, 17.768], [0.903, 10.642, 21.836], [2.699, 2.023, 19.315], [7.566, 5.388, 21.357], [9.964, 7.138, 23.362], [3.702, 9.908, 14.134], [7.521, 7.142, 23.312], [7.811, 7.37, 13.267], [6.156, 3.636, 21.836], [5.248, 10.421, 17.756], [0.906, 3.642, 21.838], [6.565, 10.451, 19.552], [0.798, 5.446, 17.775], [7.568, 1.891, 21.355], [5.724, 6.823, 15.619], [7.525, 3.639, 23.313], [2.428, 5.435, 19.121], [3.566, 8.885, 22.935], [8.816, 8.888, 22.94], [7.62, 8.653, 19.259], [6.152, 7.135, 21.837], [8.819, 5.388, 22.941], [2.272, 7.14, 23.305], [3.571, 1.885, 22.937], [1.116, 7.279, 19.634], [0.107, 10.696, 18.094], [6.154, 10.637, 21.836], [-0.213, 8.89, 21.55], [1.093, 3.638, 19.721], [6.346, 3.718, 19.821], [6.546, 8.641, 17.559], [8.654, 4.021, 18.565], [8.82, 1.891, 22.941], [4.877, 7.068, 17.828], [-0.211, 1.894, 21.55], [2.317, 5.385, 21.352], [0.901, 7.139, 21.833], [6.152, 1.7, 17.626], [3.536, 3.735, 19.064], [-0.213, 5.39, 21.548], [4.063, 1.126, 16.49], [7.322, 8.371, 15.411], [5.962, 10.179, 15.583], [7.62, 5.272, 12.292], [2.258, 9.717, 12.049], [1.39, 6.062, 13.519], [5.248, 4.078, 15.524], [2.236, 4.637, 15.508], [6.28, 9.384, 13.242], [8.747, 6.868, 18.893], [2.388, 0.132, 15.682], [10.083, 7.68, 13.622], [3.912, 8.825, 17.52], [1.511, 4.189, 11.33], [7.688, 2.114, 15.673], [5.922, 2.676, 11.736], [1.303, 8.947, 17.594], [7.486, 2.069, 19.162], [7.732, 5.054, 15.26]]}, "run_times": ["melt and quench of 2 cells with the learned potential PET-MAD, 64 runs (163 atoms): 2,283 to 5,986 s each on 4 vCPUs (AMD EPYC, Intel Xeon).", "r²SCAN relaxation in VASP, 127 runs (163 atoms): 1,312 to 5,011 s each on 16 vCPUs (AMD EPYC, Intel Xeon).", "HSE06 single point in VASP, 4 runs (163 atoms): 970 to 1,998 s each on 16 vCPUs (AMD EPYC)."]}